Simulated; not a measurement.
{"formula": "Zr5Pt3", "space_group": "P6_3/mcm", "property": "electric field gradients and quadrupole couplings", "method": {"name": "r²SCAN", "program": "dft", "known_error": "These runs use's own PAW data, which differ from the ground state's."}, "notes": ["The gradients are for atoms at rest. Vzz is the tensor's principal value of largest size. A coupling is the size of eQVzz/h, for the isotope's tabulated quadrupole moment Q (Stone, IAEA, INDC(NDS)-0833, 2021). A site's number counts its element's sites in the structure's order.", "Spin–orbit coupling is left out, which can move the gradients at and beside Pt. In our tests it moved some heavy elements' by next to nothing, and Bi's in Bi₂Se₃ by over half.", "We haven't compared a gradient at Pt with measurement, so the known error doesn't cover it."], "caution": "Some of these results are doubtful; see the notes after them.", "values": {"sites": {"Zr1": {"Vzz_1e21_V_per_m2": 14.8, "asymmetry": 0.0, "isotope": "91Zr", "quadrupole_coupling_size_MHz": 63.0, "highest_NQR_line_MHz": 18.9}, "Zr2": {"Vzz_1e21_V_per_m2": -5.56, "asymmetry": 0.18, "isotope": "91Zr", "quadrupole_coupling_size_MHz": 23.7, "highest_NQR_line_MHz": 7.06}, "Pt": {"Vzz_1e21_V_per_m2": 10.8, "asymmetry": 0.45, "Vzz_axis": "along c"}}}, "structure": {"cell": {"a": 8.274, "c": 5.371}, "sites": [["Zr", "4d", "1/3", "2/3", 0], ["Zr", "6g", 0.2468, 0, 0.25], ["Pt", "6g", 0.6039, 0, 0.25]], "relaxed_in": "r²SCAN", "starting_structure": "a calculated one from the Materials Project"}, "ground_state": {"method": "r²SCAN", "program": "dft", "energy_above_hull_meV_per_atom": 16, "magnetic_order": "none"}, "notes_on_the_results": {"notes": ["By Löwdin's projections in the DFT code, Pt's d orbitals hold 8.83 electrons, and dxy + dx²−y² − (dxz + dyz)/2 − dz² is −0.05, with z along the axis of Vzz. These counts move charge from anions to cations, so they compare only between sites with like neighbours, and to about 0.03 electron. A positive imbalance makes Vzz more positive, but uneven p orbitals, which aren't counted, often outweigh it.", "The gradient at Pt is what is left of large parts that cancel.", "At Zr1 and Zr2, a coarser mesh of k-points may change the gradient by up to a quarter, or by 0.04 × 10²¹ V/m² where it is small."]}, "run_times": {"this_property": ["r²SCAN single point with electric field gradients (16 atoms, 768 k-points): 1.8 min on 4 vCPUs (Intel Xeon).", "r²SCAN single point with electric field gradients on a coarser k-mesh as a check (16 atoms, 324 k-points): 57 s on 4 vCPUs (Intel Xeon).", "r²SCAN single point (16 atoms, 324 k-points): 33 s on 4 vCPUs (AMD EPYC).", "Together these used 13 vCPU-minutes."]}}